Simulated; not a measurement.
{"formula": "CuCdPdO4", "space_group": "Imma", "property": "magnetic ground state among collinear orders", "method": {"name": "r²SCAN+U (U = 3 eV on Cu)", "program": "dft", "known_error": "It can choose the wrong order, or give one to a crystal that really has none, and on three antiferromagnets of divalent Cu in our tests, r²SCAN with a U made the strongest coupling 1.3 to 1.9 times the measured one. Its competing phases and elements may have used any of our builds. Put on one zero, their energies agreed within 0.13 meV per atom in nine of ten, but about one magnetic run in fifty ended in another state."}, "notes": ["The moments are spins alone, and a site's is that within a sphere whose radius is about 0.4 of its atom's shortest bond.", "A label such as O1 counts that element's sites, in the structure's order.", "In our tests on ten oxides and oxychlorides of divalent Cu, the gap in r²SCAN with a U missed measured ones by 0.4 eV on average, and was from 1.0 too narrow to 0.4 too wide.", "Where Cu is beyond divalent, the gap and the moments can be false: r²SCAN with a U gave both to LaCuO₃, whose films are paramagnetic metals (Wang et al., arXiv:2504.07369, 2025)."], "caution": "Some of these results are doubtful; see the notes after them.", "values": {"magnetic_order": "antiferromagnetic", "kind_of_order_is_decided_in_this_method": true, "net_moment_μB_per_formula_unit": 0.0, "site_moments_μB": {"Cu": [0.68, -0.68], "O1": [0.14, -0.14, 0.0]}, "list_of_orders": [{"order": "the ground state's order (spins opposed in half of the Cu–Cu pairs at 2.89 Å, half at 5.66 Å and all at 6.12 Å)", "energy_meV_per_magnetic_atom": -3.9}, {"order": "spins opposed in none of the Cu–Cu pairs at 2.89 Å, half at 5.66 Å and all at 6.12 Å", "energy_meV_per_magnetic_atom": -1.8}, {"order": "spins opposed in half of the Cu–Cu pairs at 2.89 Å, half at 5.66 Å and none at 6.12 Å", "energy_meV_per_magnetic_atom": -1.7}, {"order": "spins opposed in half of the Cu–Cu pairs at 2.89 Å, none at 5.66 Å and none at 6.12 Å", "energy_meV_per_magnetic_atom": -1.7}, {"order": "parallel spins", "energy_meV_per_magnetic_atom": 0}, {"order": "spins opposed in all of the Cu–Cu pairs at 2.89 Å, half at 5.66 Å and all at 6.12 Å", "energy_meV_per_magnetic_atom": 4.8}]}, "structure": {"cell": {"a": 5.793, "b": 6.117, "c": 9.525}, "sites": [["Cu", "4c", 0.25, 0.25, 0.25], ["Cd", "4e", 0, 0.25, 0.6584], ["Pd", "4a", 0, 0, 0], ["O", "8h", 0, 0.0377, 0.2099], ["O", "8i", 0.2242, 0.25, 0.9962]], "relaxed_in": "r²SCAN+U (U = 3 eV on Cu)", "starting_structure": "a calculated one from the Alexandria database"}, "ground_state": {"method": "r²SCAN+U", "program": "dft", "energy_above_hull_meV_per_atom": 14}, "notes_on_the_results": {"notes": ["By their coarse meshes of k-points, the list's energies can be several meV off.", "Spins are opposed in half of the Cu–Cu pairs at 2.90 Å. The spins form (110) layers 2.1 Å apart, two up and two down.", "This is the lowest state found from ten collinear starts. The list's distances and energies, per Cu, are from rougher runs with fewer k-points, on the structure relaxed from parallel spins. With the two compared states relaxed and with the full k-points, this state lies 4.3 meV per Cu below parallel spins. The list leaves out further states, from +1.3 up.", "The electrons with a U may settle in several states, and this is the lowest that a search found in this cell."]}}